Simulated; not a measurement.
{"formula": "Pd3V2S8", "space_group": "P-3m1", "property": "one free layer's structure and bands, and the energy to peel it off the crystal", "method": {"name": "r²SCAN+rVV10, with HSE06 for the gap that is marked so", "program": "dft", "known_error": "In our tests its exfoliation energies lay within the wide scatter of measurements for three crystals and 35% under the one measurement for a fourth, the gaps of 11 monolayers were on average a fifth narrower than tunnelling spectra give on a substrate (which itself narrows them), and the ionisation energies of three dichalcogenides were within 0.15 eV of the usual values on a substrate, so that with the narrow gaps their affinities came out 0.4 to 0.6 eV too large, while wide-gap BN's ionisation energy was 1.5 eV too small. Those tests were all without HSE06."}, "notes": ["Energies are for each Å² that the layer has in the crystal.", "The layer's values leave out spin–orbit coupling.", "The layer was relaxed with about 14 Å of vacuum between its images, keeping its symmetry, and wasn't tested for distortions or unstable vibrations. Its cell is converged to about 0.3% by its stress, with any steps made between relaxations in fixed cells.", "The space group and the ground state are the bulk crystal's, as are the sizes of the errors in the later notes, though their warnings about the method hold for the layer too."], "caution": "Some of these results are doubtful; see the notes after them.", "structure": {"free_layer": {"layer_group_in_its_standard_setting": "p-3m1", "cell": {"a": 7.073, "b": 7.073, "gamma": 120.0}, "columns": ["element", "x", "y", "height_Å"], "atoms": [["Pd", 0.0, 0.5, 0.0], ["Pd", 0.5, 0.0, 0.0], ["Pd", 0.5, 0.5, 0.0], ["V", 0.3333, 0.6667, -2.028], ["V", 0.6667, 0.3333, 2.028], ["S", 0.3333, 0.6667, -4.044], ["S", 0.1683, 0.3366, -1.203], ["S", 0.1683, 0.8317, -1.203], ["S", 0.6634, 0.8317, -1.203], ["S", 0.3366, 0.1683, 1.203], ["S", 0.8317, 0.1683, 1.203], ["S", 0.8317, 0.6634, 1.203], ["S", 0.6667, 0.3333, 4.044]], "relaxed_in": "r²SCAN+rVV10"}, "bulk_crystal": {"cell": {"a": 7.235, "c": 6.352}, "sites": [["Pd", "3e", 0.5, 0, 0], ["V", "2d", "1/3", "2/3", 0.3119], ["S", "2d", "1/3", "2/3", 0.6331], ["S", "6i", 0.1716, 0.8284, 0.1852]], "relaxed_in": "r²SCAN+rVV10", "starting_structure": "a calculated one from the Open Quantum Materials Database"}}, "values": {"exfoliation_energy_meV_per_Å2": 25.7, "exfoliation_energy_meV_per_atom": 90, "layer_band_gap_eV": 1.99, "layer_gap_is_direct": null, "layer_least_direct_gap_eV": 2.0, "layer_least_direct_gap_at": "M", "layer_band_gap_hse06_eV": 2.74, "layer_ionisation_energy_eV": 7.15, "layer_electron_affinity_eV": 5.16, "layer_magnetic_order": "none", "layer_thickness_between_outermost_nuclei_Å": 8.09, "layer_strain_when_freed_percent": -2.2, "layer_spacing_in_the_crystal_Å": 6.35, "shortest_contact_between_layers_Å": 3.13}, "ground_state": {"method": "r²SCAN+rVV10", "program": "dft", "energy_above_hull_meV_per_atom": 53, "magnetic_order": "none"}, "notes_on_the_results": {"notes": ["The layer's gap comes out indirect, with its valence top at M and its conduction bottom at K, but by under 0.1 eV, too little for the method to settle.", "In HSE06, by the DFT code, at the same positions and without spin–orbit coupling, the layer's gap is 2.74 eV, direct or nearly so. The crystal's gap in HSE06 is 1.72 eV.", "The shortest contact between the crystal's layers is Pd–S, which may be partly a chemical bond, unlike those in the van der Waals crystals of our tests.", "The remaining notes are on the crystal's structure and ground state.", "At its size, the gap in r²SCAN+rVV10 is typically 20 to 40% too narrow, by our tests, and can be under half the real one."]}, "run_times": {"this_property": ["r²SCAN+rVV10 single point, 3 runs (13 atoms): from 8 s (80 k-points) to 18 s (16 k-points, cell with vacuum) on 4 vCPUs (AMD EPYC), summing to 41 s.", "r²SCAN+rVV10 single point (13 atoms, 80 k-points): 8 s on 16 vCPUs (AMD EPYC).", "r²SCAN+rVV10 relaxation in a fixed cell, 4 runs (13 atoms, 16 k-points, cell with vacuum): from 9 s (6 steps) to 11 s (5 steps) on 16 vCPUs (AMD EPYC), summing to 41 s.", "r²SCAN+rVV10 single point with band energies, 2 runs (13 atoms, 16 k-points, cell with vacuum): 10 s (bands at 14 k-points) and 10 s (bands at 19 k-points) on 16 vCPUs (AMD EPYC).", "HSE06 single point with band energies (13 atoms, 16 k-points, bands at 2 k-points, cell with vacuum): 31 s on 32 vCPUs (AMD EPYC).", "HSE06 single point with band energies (13 atoms, 80 k-points, bands at 3 k-points): 34 s on 16 vCPUs (AMD EPYC).", "Together these used 47 vCPU-minutes."]}}